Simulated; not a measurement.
{"formula": "Ba4GaNb3O12", "space_group": "Im-3m", "property": "relaxed structure and formation energy", "method": {"name": "r²SCAN", "program": "dft", "known_error": "On oxides and halides in our tests, it missed measured formation enthalpies by 0.07 eV per atom and volumes by 1% on average. Its competing phases and elements may have used any of our builds. Put on one zero, their energies agreed within 0.13 meV per atom in nine of ten, but about one magnetic run in fifty ended in another state."}, "notes": ["A learned potential took the relaxation's first steps, and DFT finished it. No distortion of lower symmetry was looked for, except any that an order of spins or orbitals brings, so the crystal may be unstable against one.", "The hull is built from a list of measured and predicted phases of these elements, in the same method. Most of those were relaxed by a learned potential and then loosely by DFT, which in a few left the potential's cell as it was.", "In our tests the cohesive energies of 22 transition metals missed by 0.4 eV per atom on average, and a compound carries its elements' errors in proportion.", "The states at the Fermi level are averaged over about 0.1 eV.", "A label such as O1 counts that element's sites, in the structure's order.", "The formation energy is relative to bcc Ba, α-Ga, bcc Nb and O₂ molecules.", "Our list of phases has no other structure of this formula, so none was compared.", "Without a U, r²SCAN can turn an insulating oxide or halide with moments into a metal.", "r²SCAN can give a metal moments that are too large, or that the real one lacks, and can choose the wrong order."], "caution": "Some of these results are doubtful; see the notes after them.", "structure": {"cell": {"a": 8.148}, "sites": [["Ba", "8c", 0.25, 0.25, 0.25], ["Ga", "2a", 0, 0, 0], ["Nb", "6b", 0, 0.5, 0.5], ["O", "12d", 0.25, 0, 0.5], ["O", "12e", 0.2509, 0, 0]], "relaxed_in": "r²SCAN", "before_relaxation": {"source": "a calculated one from the Alexandria database", "space_group": "Im-3m", "cell": {"a": 8.253}, "sites": [["Ba", "8c", 0.25, 0.25, 0.25], ["Ga", "2a", 0, 0, 0], ["Nb", "6b", 0, 0.5, 0.5], ["O", "12d", 0.25, 0, 0.5], ["O", "12e", 0.2506, 0, 0]]}}, "values": {"formation_energy_eV_per_atom": -3.006, "energy_above_hull_meV_per_atom": 52, "cohesive_energy_eV_per_atom": 6.22, "band_gap_eV": 0.0, "states_at_fermi_level_per_eV_per_atom": 0.24, "unenhanced_sommerfeld_coefficient_mJ_per_K2_per_mol_of_atoms": 0.57, "density_g_per_cm3": 6.69, "volume_Å3_per_atom": 13.52, "magnetic_order": "ferromagnetic", "kind_of_order_is_decided_in_this_method": true, "net_moment_μB_per_formula_unit": 1.99, "dimensions_of_bonding": 3, "is_polar": false, "nearest_neighbours_Å": {"Nb–O": 2.03, "Ga–O": 2.04, "Ba–O": 2.88}, "neighbours": {"Ba": "12 O at 2.88 Å [BaO₁₂ cuboctahedron]", "Ga": "6 O at 2.04 Å [GaO₆ octahedron]", "Nb": "6 O (2 at 2.03 and 4 at 2.04 Å) [NbO₆ octahedron]", "O1": "2 Nb at 2.04 Å (180° apart) and 4 Ba at 2.88 Å", "O2": "1 Nb at 2.03 Å, 1 Ga at 2.04 Å (Nb–O–Ga 180°) and 4 Ba at 2.88 Å"}, "shortest_distances_of_other_pairs_Å": {"Ba–Ga": 3.53, "Ba–Nb": 3.53}, "lowest_mixture_of_other_formulas": [{"formula": "Ba5Nb4O15", "space_group": "P-3m1", "share_of_atoms": 0.8, "formation_energy_eV_per_atom": -3.21, "structure_is_from": "the Materials Project"}, {"formula": "Ba2GaNbO6", "space_group": "Fm-3m", "share_of_atoms": 0.167, "formation_energy_eV_per_atom": -2.943, "structure_is_from": "Alexandria"}, {"formula": "Ga", "share_of_atoms": 0.033}], "energy_above_that_mixture_meV_per_atom": 52}, "notes_on_the_results": {"notes": ["Through its 12 O, Ba shares faces with 6 Ba, 2 Ga and 6 Nb, and corners with 12 Ba. Through its 6 O, Ga shares faces with 8 Ba, and corners with 6 Nb. Through its 6 O, Nb shares faces with 8 Ba, and corners with 2 Ga and 4 Nb (Nb–O–Nb 180°).", "The Nb ions lie on a symmetry axis and, by a rough count from the net moment, may have their d level partly filled, and no run started from a Jahn–Teller distortion that alternates from ion to ion. So r²SCAN could have missed a gap that needs such a distortion, or an order of the orbitals or charges.", "Its Fermi level lies about 0.7 eV above a gap of about 2.6 eV, with 2 electrons between them for every 20 atoms."]}, "run_times": {"relaxation_and_ground_state": ["The learned potential PET-MAD, first guess at the structure, which DFT may not use (20 atoms): 13 s on 4 vCPUs (AMD EPYC).", "r²SCAN single point, 5 runs: from 8 s (20 atoms, 4×4×4 k-mesh, light settings) to 25 s (40 atoms, 32 k-points, spin-polarised, light settings) on 4 vCPUs (AMD EPYC), summing to 78 s.", "r²SCAN single point, 5 runs (spin-polarised): from 10 s (20 atoms, 7×7×7 k-mesh) to 87 s (40 atoms, 256 k-points) on 16 vCPUs (AMD EPYC), summing to 2.3 min.", "r²SCAN relaxation, 2 runs (spin-polarised): 13 s (20 atoms, 6×6×6 k-mesh, 4 steps) and 76 s (40 atoms, 96 k-points, 5 steps) on 16 vCPUs (AMD EPYC).", "r²SCAN single point with band energies, 2 runs (20 atoms, 8×8×8 k-mesh, spin-polarised): 14 s (bands at 4 k-points) and 20 s (bands at 50 k-points) on 16 vCPUs (AMD EPYC).", "Together these used 75 vCPU-minutes."]}}